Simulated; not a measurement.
{"material": "monolayer WSe₂ on Cu(100)", "family": "contacts to monolayer semiconductors", "design": {"channel": "WSe2", "contact": "Cu", "face": "(100)"}, "system": "monolayer WSe₂ on Cu(100)", "channel": "WSe₂", "contact": "Cu", "contact_structure": "fcc", "contact_face": "(100)", "method": "One unstrained sheet on a slab of the contact, relaxed in r²SCAN+rVV10 by our DFT code, with 0.1 eV of Gaussian smearing, from a structure that the learned potential PET-MAD had chosen and relaxed. The free sheet's HSE06 band edges, with spin–orbit shifts from r²SCAN in VASP, are placed by the electrostatic potential at the sheet's innermost atoms. The values are the cells' weighted mean.", "check_against_measurements": {"summary": "Against published spectra of 18 monolayers on clean conductors (such as those of Bruix et al.), hole barriers were 0.20 eV off (root mean square, and 0.64 at worst), and the change from one channel to another 0.13 eV off, while three monolayer transistors' electron barriers (Xing et al. and Liu et al.) were 0.16 to 0.63 eV under the calculated ones. The change from one contact to another is much less sure: in those spectra it was 0.23 eV off, no better than predicting no change (0.20), and in devices, mostly of thicker flakes that were calculated as one sheet, it was 0.34 eV off against 0.42, a gain that rests on one laboratory's series, with only 5 of 14 large calculated changes measured at half their size or more. One more measured contact gave no result, as its relaxation didn't settle. A later comparison, with one spectrum each of MoSSe, WSSe, PtTe₂, phosphorene, arsenene and PbI₂ (such as that of Sakano et al.), was worse: their hole barriers were 0.38 eV off (0.73 for phosphorene), and a change of channel 0.41 eV, against 0.73 for predicting none. Beyond those, only the dichalcogenides of Mo and W, PtSe₂, InSe and GaSe were compared. The other properties, the metallic compounds and most of the other contacts weren't.", "properties": {"electron barrier": {"bar": "missed, with an error of 0.23 eV in a change of contact in spectra, against 0.20 for predicting no change, though it met the bar in devices and, over all the spectra, for a change of channel", "least_change_taken_as_resolved": "0.45 eV"}, "hole barrier": {"bar": "missed, with an error of 0.23 eV in a change of contact in spectra, against 0.20 for predicting no change, though it met the bar in devices and, over all the spectra, for a change of channel", "least_change_taken_as_resolved": "0.45 eV"}}, "failed": {"a barrier's change between two contacts, against spectra": "an error in a change of 0.23 eV, against a bar of 0.40 and 0.20 for predicting no change, though it beat that against devices"}}, "limits": "This is an ideal, clean and static contact to an undoped sheet, unlike a metal that is evaporated straight onto one. The free sheet's edges are moved rigidly, which leaves out the contact's screening of the gap and the mixing of their states. Barriers read from transistors can be far lower. Only pure Fe, Co and Ni have spin, and no charge density wave is looked for, though a contact's free top layer can relax into one. The sheet can shift one thin slab's work function by up to about 0.3 eV.", "caution": "Some of these results are doubtful; see the notes after them.", "definitions": "The electron barrier is the sheet's conduction edge less the Fermi level, and the hole barrier the Fermi level less its valence edge. The spacing is between the two facing planes of atoms. The work of separation parts the two without letting either relax.", "free_sheet": {"structure": "2H", "lattice_A": [3.299, 3.299], "ionisation_energy_eV": 5.229, "electron_affinity_eV": 3.48}, "values": {"electron_barrier_eV": 0.717, "hole_barrier_eV": 1.033, "work_function_of_slab_underside_eV": 4.661, "vacuum_level_change_on_adding_sheet_eV": -0.445, "rigid_work_of_separation_J_per_m2": 0.855, "spacing_between_outer_planes_A": 2.48}, "cells": [{"contact_thickness": "5 planes", "contact_strains": [0.0148, -0.0235], "area_A2": 94.24, "weight": 0.5, "values": {"electron_barrier_eV": 0.72, "hole_barrier_eV": 1.029, "work_function_of_slab_underside_eV": 4.626, "vacuum_level_change_on_adding_sheet_eV": -0.401, "rigid_work_of_separation_J_per_m2": 0.869, "spacing_between_outer_planes_A": 2.479}, "largest_force_eV_per_A": 0.003, "structure_from_learned_potential": {"cell_A": [[0.0, 5.714, 0.0], [-16.494, 0.0, 0.0], [0.0, 0.0, 26.949]], "symbols": ["W", "Se", "Se", "W", "Se", "Se", "W", "Se", "Se", "W", "Se", "Se", "W", "Se", "Se", "W", "Se", "Se", "W", "Se", "Se", "W", "Se", "Se", "W", "Se", "Se", "W", "Se", "Se", "Cu", "Cu", "Cu", "Cu", "Cu", "Cu", "Cu", "Cu", "Cu", "Cu", "Cu", "Cu", "Cu", "Cu", "Cu", "Cu", "Cu", "Cu", "Cu", "Cu", "Cu", "Cu", "Cu", "Cu", "Cu", "Cu", "Cu", "Cu", "Cu", "Cu", "Cu", "Cu", "Cu", "Cu", "Cu", "Cu", "Cu", "Cu", "Cu", "Cu", "Cu", "Cu", "Cu", "Cu", "Cu", "Cu", "Cu", "Cu", "Cu", "Cu", "Cu", "Cu", "Cu", "Cu", "Cu", "Cu", "Cu", "Cu", "Cu", "Cu", "Cu", "Cu", "Cu", "Cu", "Cu", "Cu", "Cu", "Cu", "Cu", "Cu", "Cu", "Cu", "Cu", "Cu", "Cu"], "positions_A": [[-23.875, 3.811, 18.243], [-23.861, 5.718, 19.913], [-23.884, 5.708, 16.586], [-25.524, 6.675, 18.259], [-25.51, 8.577, 19.931], [-25.54, 8.581, 16.598], [-20.565, 3.829, 18.221], [-20.566, 5.728, 19.896], [-20.57, 5.746, 16.566], [-22.223, 6.677, 18.232], [-22.209, 8.581, 19.901], [-22.234, 8.571, 16.566], [-17.26, 3.84, 18.255], [-17.272, 5.745, 19.924], [-17.244, 5.735, 16.592], [-18.911, 6.692, 18.235], [-18.924, 8.594, 19.904], [-18.886, 8.599, 16.579], [-13.967, 3.839, 18.27], [-13.974, 5.738, 19.945], [-13.951, 5.75, 16.602], [-15.61, 6.694, 18.262], [-15.619, 8.598, 19.936], [-15.604, 8.607, 16.607], [-10.678, 3.819, 18.273], [-10.668, 5.726, 19.944], [-10.691, 5.721, 16.619], [-12.325, 6.685, 18.278], [-12.325, 8.59, 19.949], [-12.32, 8.582, 16.615], [-2.205, 4.558, 14.112], [-1.13, 2.287, 14.13], [-0.029, -0.002, 14.161], [-4.402, 3.413, 14.116], [-3.308, 1.117, 14.128], [-7.685, 4.619, 14.14], [-6.584, 2.311, 14.148], [-5.482, -0.002, 14.121], [-9.855, 3.421, 14.147], [-8.782, 1.16, 14.107], [-13.206, 4.579, 14.123], [-12.096, 2.317, 14.164], [-10.983, -0.0, 14.17], [-15.407, 3.395, 14.164], [-14.288, 1.112, 14.141], [-1.649, 0.571, 12.377], [-0.55, 4.0, 12.377], [-15.944, 1.714, 12.377], [-3.849, 5.142, 12.377], [-2.749, 2.857, 12.377], [-7.147, 0.571, 12.377], [-6.048, 4.0, 12.377], [-4.948, 1.714, 12.377], [-9.346, 5.142, 12.377], [-8.247, 2.857, 12.377], [-12.645, 0.571, 12.377], [-11.546, 4.0, 12.377], [-10.446, 1.714, 12.377], [-14.844, 5.142, 12.377], [-13.745, 2.857, 12.377], [-1.1, 2.286, 10.567], [-16.494, 0.0, 10.567], [-15.394, 3.428, 10.567], [-3.299, 1.143, 10.567], [-2.199, 4.571, 10.567], [-6.598, 2.286, 10.567], [-5.498, 0.0, 10.567], [-4.398, 3.428, 10.567], [-8.797, 1.143, 10.567], [-7.697, 4.571, 10.567], [-12.096, 2.286, 10.567], [-10.996, 0.0, 10.567], [-9.896, 3.428, 10.567], [-14.295, 1.143, 10.567], [-13.195, 4.571, 10.567], [-0.55, 4.0, 8.749], [-15.944, 1.714, 8.749], [-14.844, 5.142, 8.749], [-2.749, 2.857, 8.749], [-1.649, 0.571, 8.749], [-6.048, 4.0, 8.749], [-4.948, 1.714, 8.749], [-3.849, 5.142, 8.749], [-8.247, 2.857, 8.749], [-7.147, 0.571, 8.749], [-11.546, 4.0, 8.749], [-10.446, 1.714, 8.749], [-9.346, 5.142, 8.749], [-13.745, 2.857, 8.749], [-12.645, 0.571, 8.749], [0.0, 0.0, 7.0], [-15.394, 3.428, 7.0], [-14.295, 1.143, 7.0], [-2.199, 4.571, 7.0], [-1.1, 2.286, 7.0], [-5.498, 0.0, 7.0], [-4.398, 3.428, 7.0], [-3.299, 1.143, 7.0], [-7.697, 4.571, 7.0], [-6.598, 2.286, 7.0], [-10.996, 0.0, 7.0], [-9.896, 3.428, 7.0], [-8.797, 1.143, 7.0], [-13.195, 4.571, 7.0], [-12.096, 2.286, 7.0]]}, "structure_after_dft": {"cell_A": [[0.0, 5.714, 0.0], [-16.494, 0.0, 0.0], [0.0, 0.0, 26.949]], "symbols": ["W", "Se", "Se", "W", "Se", "Se", "W", "Se", "Se", "W", "Se", "Se", "W", "Se", "Se", "W", "Se", "Se", "W", "Se", "Se", "W", "Se", "Se", "W", "Se", "Se", "W", "Se", "Se", "Cu", "Cu", "Cu", "Cu", "Cu", "Cu", "Cu", "Cu", "Cu", "Cu", "Cu", "Cu", "Cu", "Cu", "Cu", "Cu", "Cu", "Cu", "Cu", "Cu", "Cu", "Cu", "Cu", "Cu", "Cu", "Cu", "Cu", "Cu", "Cu", "Cu", "Cu", "Cu", "Cu", "Cu", "Cu", "Cu", "Cu", "Cu", "Cu", "Cu", "Cu", "Cu", "Cu", "Cu", "Cu", "Cu", "Cu", "Cu", "Cu", "Cu", "Cu", "Cu", "Cu", "Cu", "Cu", "Cu", "Cu", "Cu", "Cu", "Cu", "Cu", "Cu", "Cu", "Cu", "Cu", "Cu", "Cu", "Cu", "Cu", "Cu", "Cu", "Cu", "Cu", "Cu", "Cu"], "positions_A": [[-23.87, 3.82, 18.272], [-23.851, 5.726, 19.934], [-23.883, 5.713, 16.584], [-25.52, 6.68, 18.288], [-25.499, 8.583, 19.958], [-25.551, 8.593, 16.609], [-20.554, 3.836, 18.248], [-20.561, 5.736, 19.916], [-20.554, 5.758, 16.566], [-22.215, 6.682, 18.258], [-22.199, 8.59, 19.916], [-22.23, 8.578, 16.572], [-17.253, 3.846, 18.301], [-17.273, 5.754, 19.96], [-17.223, 5.743, 16.613], [-18.9, 6.701, 18.27], [-18.925, 8.602, 19.935], [-18.865, 8.608, 16.576], [-13.96, 3.844, 18.325], [-13.973, 5.744, 19.996], [-13.95, 5.754, 16.632], [-15.603, 6.703, 18.315], [-15.619, 8.608, 19.98], [-15.593, 8.618, 16.635], [-10.677, 3.824, 18.318], [-10.654, 5.734, 19.979], [-10.702, 5.726, 16.641], [-12.324, 6.688, 18.333], [-12.317, 8.596, 19.996], [-12.32, 8.578, 16.645], [-2.209, 4.561, 14.098], [-1.125, 2.288, 14.116], [-0.032, -0.006, 14.156], [-4.404, 3.41, 14.103], [-3.313, 1.125, 14.116], [-7.693, 4.616, 14.124], [-6.587, 2.307, 14.128], [-5.483, -0.012, 14.108], [-9.856, 3.411, 14.141], [-8.781, 1.155, 14.095], [-13.201, 4.589, 14.116], [-12.104, 2.324, 14.162], [-10.979, 0.001, 14.165], [-15.405, 3.395, 14.162], [-14.286, 1.117, 14.13], [-1.649, 0.571, 12.362], [-0.55, 4.0, 12.362], [-15.944, 1.714, 12.362], [-3.849, 5.142, 12.362], [-2.749, 2.857, 12.362], [-7.147, 0.571, 12.362], [-6.048, 4.0, 12.362], [-4.948, 1.714, 12.362], [-9.346, 5.142, 12.362], [-8.247, 2.857, 12.362], [-12.645, 0.571, 12.362], [-11.546, 4.0, 12.362], [-10.446, 1.714, 12.362], [-14.844, 5.142, 12.362], [-13.745, 2.857, 12.362], [-1.1, 2.286, 10.554], [-16.494, 0.0, 10.554], [-15.394, 3.428, 10.554], [-3.299, 1.143, 10.554], [-2.199, 4.571, 10.554], [-6.598, 2.286, 10.554], [-5.498, 0.0, 10.554], [-4.398, 3.428, 10.554], [-8.797, 1.143, 10.554], [-7.697, 4.571, 10.554], [-12.096, 2.286, 10.554], [-10.996, 0.0, 10.554], [-9.896, 3.428, 10.554], [-14.295, 1.143, 10.554], [-13.195, 4.571, 10.554], [-0.55, 4.0, 8.751], [-15.944, 1.714, 8.751], [-14.844, 5.142, 8.751], [-2.749, 2.857, 8.751], [-1.649, 0.571, 8.751], [-6.048, 4.0, 8.751], [-4.948, 1.714, 8.751], [-3.849, 5.142, 8.751], [-8.247, 2.857, 8.751], [-7.147, 0.571, 8.751], [-11.546, 4.0, 8.751], [-10.446, 1.714, 8.751], [-9.346, 5.142, 8.751], [-13.745, 2.857, 8.751], [-12.645, 0.571, 8.751], [0.0, 0.0, 7.008], [-15.394, 3.428, 7.008], [-14.295, 1.143, 7.008], [-2.199, 4.571, 7.008], [-1.1, 2.286, 7.008], [-5.498, 0.0, 7.008], [-4.398, 3.428, 7.008], [-3.299, 1.143, 7.008], [-7.697, 4.571, 7.008], [-6.598, 2.286, 7.008], [-10.996, 0.0, 7.008], [-9.896, 3.428, 7.008], [-8.797, 1.143, 7.008], [-13.195, 4.571, 7.008], [-12.096, 2.286, 7.008]]}}, {"contact_thickness": "6 planes", "contact_strains": [0.0148, -0.0235], "area_A2": 94.24, "weight": 0.5, "values": {"electron_barrier_eV": 0.713, "hole_barrier_eV": 1.036, "work_function_of_slab_underside_eV": 4.696, "vacuum_level_change_on_adding_sheet_eV": -0.488, "rigid_work_of_separation_J_per_m2": 0.842, "spacing_between_outer_planes_A": 2.481}, "largest_force_eV_per_A": 0.004, "structure_from_learned_potential": {"cell_A": [[0.0, 5.714, 0.0], [-16.494, 0.0, 0.0], [0.0, 0.0, 28.76]], "symbols": ["W", "Se", "Se", "W", "Se", "Se", "W", "Se", "Se", "W", "Se", "Se", "W", "Se", "Se", "W", "Se", "Se", "W", "Se", "Se", "W", "Se", "Se", "W", "Se", "Se", "W", "Se", "Se", "Cu", "Cu", "Cu", "Cu", "Cu", "Cu", "Cu", "Cu", "Cu", "Cu", "Cu", "Cu", "Cu", "Cu", "Cu", "Cu", "Cu", "Cu", "Cu", "Cu", "Cu", "Cu", "Cu", "Cu", "Cu", "Cu", "Cu", "Cu", "Cu", "Cu", "Cu", "Cu", "Cu", "Cu", "Cu", "Cu", "Cu", "Cu", "Cu", "Cu", "Cu", "Cu", "Cu", "Cu", "Cu", "Cu", "Cu", "Cu", "Cu", "Cu", "Cu", "Cu", "Cu", "Cu", "Cu", "Cu", "Cu", "Cu", "Cu", "Cu", "Cu", "Cu", "Cu", "Cu", "Cu", "Cu", "Cu", "Cu", "Cu", "Cu", "Cu", "Cu", "Cu", "Cu", "Cu", "Cu", "Cu", "Cu", "Cu", "Cu", "Cu", "Cu", "Cu", "Cu", "Cu", "Cu", "Cu", "Cu", "Cu", "Cu"], "positions_A": [[-13.756, 4.898, 20.079], [-13.741, 6.803, 21.75], [-13.773, 6.8, 18.422], [-15.404, 7.757, 20.089], [-15.398, 9.665, 21.759], [-15.407, 9.654, 18.431], [-10.454, 4.894, 20.046], [-10.442, 6.801, 21.714], [-10.462, 6.789, 18.388], [-12.106, 7.754, 20.061], [-12.091, 9.656, 21.733], [-12.123, 9.66, 18.402], [-7.145, 4.914, 20.032], [-7.154, 6.813, 21.708], [-7.136, 6.836, 18.382], [-8.801, 7.765, 20.037], [-8.792, 9.666, 21.707], [-8.81, 9.664, 18.368], [-3.843, 4.919, 20.075], [-3.854, 6.824, 21.745], [-3.832, 6.817, 18.415], [-5.492, 7.777, 20.057], [-5.51, 9.68, 21.725], [-5.462, 9.68, 18.396], [-0.554, 4.914, 20.087], [-0.557, 6.814, 21.76], [-0.542, 6.818, 18.417], [-2.196, 7.771, 20.079], [-2.203, 9.675, 21.755], [-2.19, 9.685, 18.423], [-2.205, 4.537, 15.976], [-1.091, 2.269, 15.938], [-0.007, 0.025, 15.945], [-4.438, 3.432, 15.956], [-3.319, 1.139, 15.975], [-7.704, 4.55, 15.937], [-6.61, 2.248, 15.946], [-5.505, -0.013, 15.919], [-9.882, 3.446, 15.947], [-8.796, 1.137, 15.925], [-13.158, 4.568, 15.944], [-12.083, 2.309, 15.917], [-10.989, 0.04, 15.948], [-15.389, 3.46, 15.976], [-14.27, 1.141, 15.976], [-1.649, 0.571, 14.185], [-0.55, 4.0, 14.185], [-15.944, 1.714, 14.185], [-3.849, 5.142, 14.185], [-2.749, 2.857, 14.185], [-7.147, 0.571, 14.185], [-6.048, 4.0, 14.185], [-4.948, 1.714, 14.185], [-9.346, 5.142, 14.185], [-8.247, 2.857, 14.185], [-12.645, 0.571, 14.185], [-11.546, 4.0, 14.185], [-10.446, 1.714, 14.185], [-14.844, 5.142, 14.185], [-13.745, 2.857, 14.185], [-1.1, 2.286, 12.376], [-16.494, 0.0, 12.376], [-15.394, 3.428, 12.376], [-3.299, 1.143, 12.376], [-2.199, 4.571, 12.376], [-6.598, 2.286, 12.376], [-5.498, 0.0, 12.376], [-4.398, 3.428, 12.376], [-8.797, 1.143, 12.376], [-7.697, 4.571, 12.376], [-12.096, 2.286, 12.376], [-10.996, 0.0, 12.376], [-9.896, 3.428, 12.376], [-14.295, 1.143, 12.376], [-13.195, 4.571, 12.376], [-0.55, 4.0, 10.568], [-15.944, 1.714, 10.568], [-14.844, 5.142, 10.568], [-2.749, 2.857, 10.568], [-1.649, 0.571, 10.568], [-6.048, 4.0, 10.568], [-4.948, 1.714, 10.568], [-3.849, 5.142, 10.568], [-8.247, 2.857, 10.568], [-7.147, 0.571, 10.568], [-11.546, 4.0, 10.568], [-10.446, 1.714, 10.568], [-9.346, 5.142, 10.568], [-13.745, 2.857, 10.568], [-12.645, 0.571, 10.568], [0.0, 0.0, 8.752], [-15.394, 3.428, 8.752], [-14.295, 1.143, 8.752], [-2.199, 4.571, 8.752], [-1.1, 2.286, 8.752], [-5.498, 0.0, 8.752], [-4.398, 3.428, 8.752], [-3.299, 1.143, 8.752], [-7.697, 4.571, 8.752], [-6.598, 2.286, 8.752], [-10.996, 0.0, 8.752], [-9.896, 3.428, 8.752], [-8.797, 1.143, 8.752], [-13.195, 4.571, 8.752], [-12.096, 2.286, 8.752], [-15.944, 1.714, 7.0], [-14.844, 5.142, 7.0], [-13.745, 2.857, 7.0], [-1.649, 0.571, 7.0], [-0.55, 4.0, 7.0], [-4.948, 1.714, 7.0], [-3.849, 5.142, 7.0], [-2.749, 2.857, 7.0], [-7.147, 0.571, 7.0], [-6.048, 4.0, 7.0], [-10.446, 1.714, 7.0], [-9.346, 5.142, 7.0], [-8.247, 2.857, 7.0], [-12.645, 0.571, 7.0], [-11.546, 4.0, 7.0]]}, "structure_after_dft": {"cell_A": [[0.0, 5.714, 0.0], [-16.494, 0.0, 0.0], [0.0, 0.0, 28.76]], "symbols": ["W", "Se", "Se", "W", "Se", "Se", "W", "Se", "Se", "W", "Se", "Se", "W", "Se", "Se", "W", "Se", "Se", "W", "Se", "Se", "W", "Se", "Se", "W", "Se", "Se", "W", "Se", "Se", "Cu", "Cu", "Cu", "Cu", "Cu", "Cu", "Cu", "Cu", "Cu", "Cu", "Cu", "Cu", "Cu", "Cu", "Cu", "Cu", "Cu", "Cu", "Cu", "Cu", "Cu", "Cu", "Cu", "Cu", "Cu", "Cu", "Cu", "Cu", "Cu", "Cu", "Cu", "Cu", "Cu", "Cu", "Cu", "Cu", "Cu", "Cu", "Cu", "Cu", "Cu", "Cu", "Cu", "Cu", "Cu", "Cu", "Cu", "Cu", "Cu", "Cu", "Cu", "Cu", "Cu", "Cu", "Cu", "Cu", "Cu", "Cu", "Cu", "Cu", "Cu", "Cu", "Cu", "Cu", "Cu", "Cu", "Cu", "Cu", "Cu", "Cu", "Cu", "Cu", "Cu", "Cu", "Cu", "Cu", "Cu", "Cu", "Cu", "Cu", "Cu", "Cu", "Cu", "Cu", "Cu", "Cu", "Cu", "Cu", "Cu", "Cu"], "positions_A": [[-13.754, 4.902, 20.112], [-13.727, 6.81, 21.774], [-13.789, 6.807, 18.436], [-15.404, 7.761, 20.137], [-15.387, 9.672, 21.796], [-15.414, 9.651, 18.452], [-10.447, 4.902, 20.07], [-10.435, 6.808, 21.73], [-10.455, 6.794, 18.381], [-12.101, 7.759, 20.081], [-12.081, 9.661, 21.75], [-12.129, 9.67, 18.4], [-7.132, 4.922, 20.066], [-7.152, 6.821, 21.734], [-7.117, 6.847, 18.383], [-8.791, 7.77, 20.062], [-8.787, 9.674, 21.723], [-8.797, 9.672, 18.376], [-3.838, 4.926, 20.126], [-3.854, 6.834, 21.784], [-3.815, 6.824, 18.44], [-5.482, 7.784, 20.098], [-5.512, 9.686, 21.761], [-5.443, 9.685, 18.404], [-0.548, 4.918, 20.138], [-0.553, 6.819, 21.808], [-0.545, 6.82, 18.445], [-2.189, 7.78, 20.133], [-2.201, 9.684, 21.8], [-2.188, 9.697, 18.451], [-2.198, 4.537, 15.97], [-1.088, 2.271, 15.928], [-0.007, 0.03, 15.933], [-4.426, 3.434, 15.94], [-3.323, 1.136, 15.972], [-7.709, 4.549, 15.925], [-6.611, 2.261, 15.931], [-5.506, -0.009, 15.905], [-9.887, 3.438, 15.923], [-8.794, 1.127, 15.911], [-13.161, 4.558, 15.931], [-12.088, 2.304, 15.9], [-10.996, 0.038, 15.929], [-15.397, 3.467, 15.972], [-14.269, 1.139, 15.968], [-1.649, 0.571, 14.168], [-0.55, 4.0, 14.168], [-15.944, 1.714, 14.168], [-3.849, 5.142, 14.168], [-2.749, 2.857, 14.168], [-7.147, 0.571, 14.168], [-6.048, 4.0, 14.168], [-4.948, 1.714, 14.168], [-9.346, 5.142, 14.168], [-8.247, 2.857, 14.168], [-12.645, 0.571, 14.168], [-11.546, 4.0, 14.168], [-10.446, 1.714, 14.168], [-14.844, 5.142, 14.168], [-13.745, 2.857, 14.168], [-1.1, 2.286, 12.361], [-16.494, 0.0, 12.361], [-15.394, 3.428, 12.361], [-3.299, 1.143, 12.361], [-2.199, 4.571, 12.361], [-6.598, 2.286, 12.361], [-5.498, 0.0, 12.361], [-4.398, 3.428, 12.361], [-8.797, 1.143, 12.361], [-7.697, 4.571, 12.361], [-12.096, 2.286, 12.361], [-10.996, 0.0, 12.361], [-9.896, 3.428, 12.361], [-14.295, 1.143, 12.361], [-13.195, 4.571, 12.361], [-0.55, 4.0, 10.562], [-15.944, 1.714, 10.562], [-14.844, 5.142, 10.562], [-2.749, 2.857, 10.562], [-1.649, 0.571, 10.562], [-6.048, 4.0, 10.562], [-4.948, 1.714, 10.562], [-3.849, 5.142, 10.562], [-8.247, 2.857, 10.562], [-7.147, 0.571, 10.562], [-11.546, 4.0, 10.562], [-10.446, 1.714, 10.562], [-9.346, 5.142, 10.562], [-13.745, 2.857, 10.562], [-12.645, 0.571, 10.562], [0.0, 0.0, 8.762], [-15.394, 3.428, 8.762], [-14.295, 1.143, 8.762], [-2.199, 4.571, 8.762], [-1.1, 2.286, 8.762], [-5.498, 0.0, 8.762], [-4.398, 3.428, 8.762], [-3.299, 1.143, 8.762], [-7.697, 4.571, 8.762], [-6.598, 2.286, 8.762], [-10.996, 0.0, 8.762], [-9.896, 3.428, 8.762], [-8.797, 1.143, 8.762], [-13.195, 4.571, 8.762], [-12.096, 2.286, 8.762], [-15.944, 1.714, 7.014], [-14.844, 5.142, 7.014], [-13.745, 2.857, 7.014], [-1.649, 0.571, 7.014], [-0.55, 4.0, 7.014], [-4.948, 1.714, 7.014], [-3.849, 5.142, 7.014], [-2.749, 2.857, 7.014], [-7.147, 0.571, 7.014], [-6.048, 4.0, 7.014], [-10.446, 1.714, 7.014], [-9.346, 5.142, 7.014], [-8.247, 2.857, 7.014], [-12.645, 0.571, 7.014], [-11.546, 4.0, 7.014]]}}], "notes_on_the_results": {"notes": ["some of the sheet's atoms lie about a bond's length from the contact's, so mixed states may lie in its gap"]}, "run_times": ["starting structure from the learned potential PET-MAD, 2 runs (105 to 120 atoms): 43 to 48 s each on 16 vCPUs (AMD EPYC, Intel Xeon).", "r²SCAN+rVV10 relaxation in our DFT code, 2 runs (105 to 120 atoms): 426 to 1,254 s each on 60 vCPUs (AMD EPYC).", "r²SCAN+rVV10 single point in our DFT code, 2 runs (105 to 120 atoms): 186 to 194 s each on 60 vCPUs (AMD EPYC).", "r²SCAN+rVV10 single points on the whole and its two parts in our DFT code, 2 runs (105 to 120 atoms): 200 to 253 s each on 60 vCPUs (AMD EPYC, Intel Xeon)."]}